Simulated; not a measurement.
{"formula": "Ag2HgSiSe2S2", "space_group": "Fmm2", "property": "relaxed structure and formation energy", "method": {"name": "r²SCAN", "program": "dft", "known_error": "On compounds other than oxides and halides in our tests, it missed measured formation enthalpies by 0.06 eV per atom and volumes by 1.6% on average. Its competing phases and elements may have used one too. Put on one zero, their energies agreed within 0.13 meV per atom in nine of ten, but about one magnetic run in fifty ended in another state."}, "notes": ["A learned potential took the relaxation's first steps, and DFT finished it. No distortion of lower symmetry was looked for, except any that an order of spins or orbitals brings, so the crystal may be unstable against one.", "The values with spin–orbit coupling rest on a further run, with no atom moved. All the others leave it out.", "The hull is built from a list of measured and predicted phases of these elements, in the same method. Most of those were relaxed by a learned potential and then loosely by DFT, which in a few left the potential's cell as it was.", "In our tests the cohesive energies of 22 transition metals missed by 0.4 eV per atom on average, and a compound carries its elements' errors in proportion.", "The formation energy is relative to fcc Ag, solid Hg, diamond Si, trigonal Se and orthorhombic S₈.", "Our list of phases has no other structure of this formula, so none was compared.", "r²SCAN puts Cu's and Ag's filled d levels too high, so such a compound's gap is typically 0.6 to 1.1 eV too narrow, and can close."], "caution": "Some of these results are doubtful; see the notes after them.", "values": {"formation_energy_eV_per_atom": -0.362, "energy_above_hull_meV_per_atom": 41, "cohesive_energy_eV_per_atom": 3.09, "band_gap_eV": 0.44, "gap_is_direct": false, "least_direct_gap_eV": 0.67, "density_g_per_cm3": 5.73, "volume_Å3_per_atom": 24.13, "magnetic_order": "none", "formation_energy_with_spin_orbit_eV_per_atom": -0.362, "band_gap_with_spin_orbit_eV": 0.45, "least_direct_gap_with_spin_orbit_eV": 0.66, "dimensions_of_bonding": 3, "is_polar": true, "nearest_neighbours_Å": {"Si–S": 2.13, "Si–Se": 2.3, "Ag–S": 2.52, "Hg–Se": 2.64}, "neighbours": {"Ag": "2 S at 2.52 Å and 2 Se at 2.66 Å [AgS₂Se₂ tetrahedron, angles 99 to 112°]", "Hg": "2 Se at 2.64 Å and 2 S at 2.69 Å [HgSe₂S₂ tetrahedron, angles 105 to 123°]", "Si": "2 S at 2.13 Å and 2 Se at 2.30 Å [SiS₂Se₂ tetrahedron, angles 101 to 112°]", "Se": "1 Si at 2.30 Å, 1 Hg at 2.64 Å and 2 Ag at 2.66 Å", "S": "1 Si at 2.13 Å, 2 Ag at 2.52 Å and 1 Hg at 2.69 Å"}, "shortest_distances_of_other_pairs_Å": {"Ag–Si": 3.93}, "lowest_mixture_of_other_formulas": [{"formula": "Ag8SiSe6", "space_group": "Pmn2_1", "share_of_atoms": 0.312, "formation_energy_eV_per_atom": -0.249, "structure_is_from": "Alexandria"}, {"formula": "HgSe", "space_group": "P3_221", "share_of_atoms": 0.25, "formation_energy_eV_per_atom": -0.261, "structure_is_from": "the Materials Project"}, {"formula": "SiS2", "space_group": "Ibam", "share_of_atoms": 0.237, "formation_energy_eV_per_atom": -0.759, "structure_is_from": "the Materials Project"}, {"formula": "Ag10Si3S11", "space_group": "P-1", "share_of_atoms": 0.2, "formation_energy_eV_per_atom": -0.4, "structure_is_from": "the Materials Project"}], "energy_above_that_mixture_meV_per_atom": 41}, "structure": {"cell": {"a": 8.013, "b": 8.198, "c": 11.757}, "sites": [["Ag", "8b", 0.25, 0.25, 0], ["Hg", "4a", 0, 0, 0.2456], ["Si", "4a", 0, 0, 0.7285], ["Se", "8c", 0, 0.2166, 0.8525], ["S", "8d", 0.2166, 0, 0.6229]], "relaxed_in": "r²SCAN", "before_relaxation": {"source": "a calculated one from the Open Quantum Materials Database", "space_group": "Fmm2", "cell": {"a": 8.152, "b": 8.299, "c": 11.752}, "sites": [["Ag", "8b", 0.25, 0.25, 0], ["Hg", "4a", 0, 0, 0.2427], ["Si", "4a", 0, 0, 0.729], ["Se", "8c", 0, 0.2172, 0.8539], ["S", "8d", 0.2148, 0, 0.6222]]}}, "notes_on_the_results": {"notes": ["With a gap as narrow as this crystal's, r²SCAN can put the wrong valley lowest, as it does in Ge.", "Through its 2 Se and 2 S, Ag shares corners with 4 Ag (Ag–Se/S–Ag 98 to 109°), 4 Hg and 4 Si. Through its 2 Se and 2 S, Hg shares corners with 8 Ag and 4 Si. Through its 2 Se and 2 S, Si shares corners with 8 Ag and 4 Hg.", "The HgSe in the mixture lies 5 meV per atom below its usual form, which is in space group F-43m (COD 9000047).", "No moments survive from a start with parallel spins.", "The band gap is indirect, from the zone-boundary point k = (1, 0, 0) to Γ. The least direct gap lies at Γ. Here k is in the reciprocal axes of the conventional cell."]}, "run_times": {"relaxation_and_ground_state": ["The learned potential PET-MAD, first guess at the structure, which DFT may not use (8 atoms): 12 s on 4 vCPUs (AMD EPYC).", "r²SCAN single point, 4 runs (8 atoms): from 8 s (75 k-points) to 20 s (256 k-points) on 4 vCPUs (AMD EPYC), summing to 61 s.", "r²SCAN relaxation (8 atoms, 96 k-points, 6 steps): 19 s on 4 vCPUs (AMD EPYC).", "r²SCAN single point with band energies, 2 runs (8 atoms, 128 k-points): 11 s (bands at 8 k-points) and 23 s (bands at 111 k-points) on 4 vCPUs (AMD EPYC).", "r²SCAN+SOC single point with band energies (8 atoms, 75 k-points, bands at 9 k-points): 12 s on 16 vCPUs (AMD EPYC).", "Together these used 12 vCPU-minutes."]}}